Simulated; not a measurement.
{"formula": "KLaMnTe3", "space_group": "Cmcm", "property": "band gap", "method": {"name": "HSE06, without phonons or spin–orbit coupling, but for the values that name the coupling", "program": "dft", "known_error": "In our tests on eight chalcogenides of divalent manganese, HSE06 missed the measured gap by 0.3 eV on average, and was about 1 eV too narrow in the one oxide."}, "notes": ["Whether the gap is direct is judged in the zone of the magnetic cell, which is twice as large as the crystal's primitive cell and folds its bands.", "That is with the moments along c, and is only an estimate, since a magnet's band edges may be other states in the two methods.", "The remaining notes are on the crystal's structure and ground state.", "r²SCAN+rVV10 can choose the wrong magnetic order, or give one to a crystal that really has none."], "caution": "The crystal's structure or ground state is in some doubt; see the notes after the results.", "structure": {"cell": {"a": 4.569, "b": 15.204, "c": 12.228}, "sites": [["K", "4c", 0, 0.2506, 0.25], ["La", "4a", 0, 0, 0], ["Mn", "4c", 0, 0.5353, 0.25], ["Te", "4c", 0, 0.9296, 0.25], ["Te", "8f", 0, 0.3623, 0.5697]], "relaxed_in": "r²SCAN+rVV10", "starting_structure": "a calculated one from the Open Quantum Materials Database"}, "values": {"band_gap_eV": 2.25, "gap_type": "indirect", "least_direct_gap_eV": 2.42, "band_gap_with_spin_orbit_eV": 2.14}, "ground_state": {"method": "r²SCAN+rVV10", "program": "dft", "energy_above_hull_meV_per_atom": 19, "band_gap_eV": 1.76, "band_gap_with_spin_orbit_eV": 1.65, "magnetic_order": "antiferromagnetic"}, "notes_on_the_results": {"notes": ["The gap with spin–orbit coupling is HSE06's, less the 0.11 eV that the coupling takes from the gap in r²SCAN+rVV10 on this structure.", "The remaining notes are on the crystal's structure and ground state.", "The ground state's band edges weren't searched for again with spin–orbit coupling, so its gap with that may be too wide."]}, "run_times": {"this_property": ["HSE06 single point with band energies (24 atoms, 8 k-points, bands at 6 k-points, spin-polarised): 2.5 min on 32 vCPUs (Intel Xeon).", "PBEsol+U single point (24 atoms, 4 k-points, spin-polarised): 22 s on 4 vCPUs (Intel Xeon).", "HSE06 single point (24 atoms, 8 k-points, spin-polarised): 65 s on 32 vCPUs (Intel Xeon).", "Together these used 2.0 vCPU-hours."]}}